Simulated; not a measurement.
{"formula": "InNbO4", "space_group": "P2/c", "property": "the elastic constants, and the bulk, shear and Young's moduli", "method": {"name": "small strains, starting from the crystal as relaxed in PBE+D3", "program": "our DFT code", "run_in": "PBE+D3", "as_run": ["Our DFT code strained the relaxed crystal, in PBE+D3."], "in_general": "The cell is strained slightly along each independent direction, its atoms are relaxed, and the elastic constants are read from the stresses, in the ground state's own method and magnetic order. The moduli are Hill's means for a dense polycrystal at 0 K. They say how a perfect crystal gives at first, and nothing of when it yields or breaks. Our DFT code, VASP or ABINIT gives the forces and stresses, and our own scripts fit the constants to them. Outside our DFT code they also relax the atoms, and they correct VASP's stress for its cutoff."}, "notes": ["Our DFT code strained the relaxed crystal, in PBE+D3."], "values": {"bulk_modulus_in_GPa": 167, "shear_modulus_in_GPa": 62, "Young's_modulus_in_GPa": 165}, "structure": {"cell": {"a": 4.87, "b": 5.832, "c": 5.171, "beta": 91}, "sites": [["In", "2e", 0, 0.1817, 0.25], ["Nb", "2f", 0.5, 0.6776, 0.25], ["O", "4g", 0.2415, 0.119, 0.599], ["O", "4g", 0.2851, 0.3983, 0.0611]], "relaxed_in": "PBE+D3", "starting_structure": "a measured one from the Crystallography Open Database"}, "notes_on_the_results": {"notes": ["Elastic constants in GPa (atoms relaxed under strains of about 1%, x along a and y in the plane of a and b): C₁₁ = 245, C₁₂ = 139, C₁₃ = 140, C₂₂ = 228, C₂₃ = 103, C₃₃ = 269, C₄₄ = 65.2, C₅₅ = 84.5, C₆₆ = 52.9, C₁₅ = 1.2, C₂₅ = −8.6, C₃₅ = 17.5, C₄₆ = −13.8.", "A polycrystal, by Hill's mean: bulk modulus 167 GPa, shear modulus 61.9 GPa, Young's modulus 165 GPa, Poisson's ratio 0.33."]}, "run_times": {"this_calculation": ["Our DFT code, PBE+D3 relaxation in a fixed cell for the elastic constants, 5 runs (12 atoms, 120 k-points): from 7 s (2 steps) to 15 s (5 steps) on 4 vCPUs (AMD EPYC), summing to 59 s.", "Our DFT code, PBE+D3 relaxation in a fixed cell for the elastic constants, 4 runs (12 atoms, 120 k-points): from 7 s (7 steps) to 17 s (6 steps) on 16 vCPUs, summing to 52 s.", "Together these used 18 vCPU-minutes."]}}